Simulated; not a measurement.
{"formula": "C15H14F2N2Si", "space_group": "P-1", "property": "Bader charges", "method": {"name": "r²SCAN+rVV10, with Bader's analysis of the density", "program": "our DFT code", "known_error": "In our tests on over 100 crystals, our DFT code's and VASP's mean charges of an element differed by 0.01 e in the median, and by about 0.3 e at most, in perchlorates, where our DFT code's match a calculation with all the electrons."}, "notes": ["Sites are numbered by element in the order of the structure's list, and are given only where an element's atoms differ by 0.05 e or more.", "A Bader charge is not an oxidation state: in a salt it's usually smaller, and in an alloy it also counts how the atoms share the space.", "Our own script averages the atoms' charges, and gives any maximum of the density on a bond between two like atoms of a non-metal or metalloid to those atoms."], "caution": "The crystal's structure or ground state is in some doubt; see the notes after the results.", "structure": {"cell": {"a": 7.034, "b": 9.514, "c": 10.282, "alpha": 75, "beta": 87.83, "gamma": 75.61}, "sites": [["N", "2i", 0.2105, 0.1278, 0.4514], ["N", "2i", 0.2622, 0.9868, 0.4942], ["H", "2i", 0.0889, 0.0654, 0.9066], ["H", "2i", 0.0988, 0.4125, 0.3286], ["H", "2i", 0.118, 0.528, 0.0879], ["H", "2i", 0.1789, 0.7924, 1.0134], ["H", "2i", 0.2533, 0.367, 0.9318], ["H", "2i", 0.3123, 0.6125, 0.8772], ["H", "2i", 0.2808, 0.4864, 0.6984], ["H", "2i", 0.3053, 0.4108, 0.4791], ["H", "2i", 0.3489, 0.7078, 0.6294], ["H", "2i", 0.3164, 0.7388, 0.2717], ["H", "2i", 0.3566, 0.9768, 0.2655], ["H", "2i", 0.3748, 0.0943, 0.0215], ["H", "2i", 0.4059, 0.5927, 0.1799], ["H", "2i", 0.4644, 0.237, 0.5576], ["Si", "2i", 0.1205, 0.2456, 0.6195], ["C", "2i", 0.1442, 0.9876, 0.8454], ["C", "2i", 0.1644, 0.0428, 0.708], ["C", "2i", 0.1613, 0.3428, 0.2622], ["C", "2i", 0.172, 0.4075, 0.1257], ["C", "2i", 0.1958, 0.8333, 0.9059], ["C", "2i", 0.227, 0.1873, 0.3125], ["C", "2i", 0.2388, 0.9378, 0.6332], ["C", "2i", 0.2472, 0.3182, 0.039], ["C", "2i", 0.2704, 0.732, 0.8294], ["C", "2i", 0.2921, 0.7838, 0.6919], ["C", "2i", 0.3049, 0.0969, 0.2254], ["C", "2i", 0.3146, 0.1631, 0.0897], ["C", "2i", 0.3405, 0.3251, 0.5752], ["C", "2i", 0.3942, 0.394, 0.6785], ["C", "2i", 0.435, 0.649, 0.2535], ["F", "2i", 0.0367, 0.3151, 0.747], ["F", "2i", 0.0728, 0.672, 0.4761]], "relaxed_in": "r²SCAN+rVV10", "starting_structure": "a measured one from the Crystallography Open Database"}, "values": {"mean_charges_e": {"N": -0.58, "H": 0.06, "Si": 3.12, "C": -0.07, "F": -0.88}, "charges_of_unlike_sites_e": {"N1": -0.65, "N2": -0.51, "H1": 0.06, "H2": 0.1, "H3": 0.07, "H4": 0.06, "H5": 0.07, "H6": 0.05, "H7": 0.03, "H8": 0.06, "H9": 0.1, "H10": 0.04, "H11": 0.08, "H12": 0.05, "H13": 0.03, "H14": 0.04, "C1": -0.03, "C2": -0.68, "C3": -0.02, "C4": -0.03, "C5": -0.03, "C6": 0.37, "C7": 0.36, "C8": -0.04, "C9": -0.02, "C10": -0.02, "C11": -0.02, "C12": -0.02, "C13": -0.74, "C14": -0.06, "C15": -0.08}, "mean_basin_volumes_Å3": {"N": 12.5, "H": 6.3, "Si": 3.6, "C": 11.3, "F": 16.2}}, "ground_state": {"method": "r²SCAN+rVV10", "program": "our DFT code", "energy_above_hull_meV_per_atom": 262, "magnetic_order": "none"}, "notes_on_the_results": {"notes": ["The remaining notes are on the crystal's structure and ground state.", "Its volume ends 6% smaller than in the measured structure from which it began. The calculation leaves out thermal and zero-point expansion.", "In our tests on crystals of molecules, so narrow a gap in r²SCAN+rVV10 was typically 25 to 40% narrower than HSE06's, which may itself be too narrow."]}, "run_times": {"this_property": ["Our DFT code, r²SCAN+rVV10 single point with Bader charges (68 atoms, 72 k-points): 62 s on 16 vCPUs (AMD EPYC)."]}}